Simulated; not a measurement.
{"formula": "Rb2KNaCl4", "space_group": "Imma", "property": "band gap", "method": {"name": "HSE06, without phonons or spin–orbit coupling, but for the values that name the coupling", "program": "dft"}, "values": {"band_gap_eV": 6.28, "gap_type": "direct", "valence_top_at": "Γ", "conduction_bottom_at": "Γ", "least_direct_gap_eV": 6.28, "band_gap_with_spin_orbit_eV": 6.24}, "structure": {"cell": {"a": 8.783, "b": 8.863, "c": 12.458}, "sites": [["Rb", "4a", 0, 0, 0], ["Rb", "4c", 0.25, 0.25, 0.25], ["K", "4b", 0, 0, 0.5], ["Na", "4d", 0.25, 0.25, 0.75], ["Cl", "8h", 0, 0.026, 0.7457], ["Cl", "8i", 0.2408, 0.25, 0.5154]], "relaxed_in": "r²SCAN+rVV10", "starting_structure": "a calculated one from the Alexandria database"}, "ground_state": {"method": "r²SCAN+rVV10", "program": "dft", "energy_above_hull_meV_per_atom": 33, "band_gap_eV": 5.49, "magnetic_order": "none"}, "notes_on_the_results": {"notes": ["The gap with spin–orbit coupling is HSE06's, less the 0.04 eV that the coupling takes from the gap in r²SCAN on this structure."], "on_the_method": {"known_error": "In our tests on 19 halides to which it gave over 6 eV, HSE06 was 2 eV narrower than the measured gap on average."}}, "run_times": {"this_property": ["HSE06 single point with band energies (16 atoms, 16 k-points, bands at 3 k-points): 19 s on 16 vCPUs (Intel Xeon).", "r²SCAN single point, 2 runs (16 atoms): 12 s (3×3×3 k-mesh) and 19 s (72 k-points) on 4 vCPUs (Intel Xeon).", "r²SCAN single point with band energies (16 atoms, 3×3×3 k-mesh, bands at 55 k-points): 10 s on 16 vCPUs (Intel Xeon).", "r²SCAN single point with band energies (16 atoms, 3×3×3 k-mesh, bands at 4 k-points): 13 s on 4 vCPUs (Intel Xeon).", "r²SCAN+SOC single point with band energies (16 atoms, 3×3×3 k-mesh, with a search for the band edges over many further k-points): 17 s on 16 vCPUs (Intel Xeon).", "Together these used 15 vCPU-minutes.", "Of these, the runs added for a study of the band edges with spin–orbit coupling (methods run: r²SCAN, r²SCAN+SOC) used 10 vCPU-minutes.", "A calculation may also rest on runs that weren't added for it."]}}